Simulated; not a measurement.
{"formula": "KSrPSe4", "space_group": "P2_1/m", "property": "effective masses", "method": {"name": "r²SCAN+rVV10 without spin–orbit coupling or phonons, as the bare bands' conductivity masses, averaged over each edge's carriers at 300 K", "program": "The DFT code and BoltzTraP2 26.3.1", "known_error": "In our tests against HSE06 with spin–orbit coupling, r²SCAN's mean masses were 8% off for the electrons of 12 semiconductors and 13% off for the holes of nine, which were mostly too light."}, "notes": ["A carrier's mass is the harmonic mean over directions.", "The distance to the next band is the least at one k-point, among the states within 0.1 eV of the edge.", "Coordinates of k are in the reciprocal axes of the conventional cell.", "The remaining notes are on the crystal's structure and ground state.", "The gap in r²SCAN+rVV10 is typically 20 to 30% too narrow, by our tests."], "structure": {"cell": {"a": 6.904, "b": 6.951, "c": 8.912, "beta": 107.52}, "sites": [["K", "2e", 0.276, 0.25, 0.0695], ["Sr", "2e", 0.2318, 0.25, 0.5501], ["P", "2e", 0.7991, 0.25, 0.6983], ["Se", "2e", 0.6023, 0.25, 0.8514], ["Se", "2e", 0.6282, 0.25, 0.4443], ["Se", "4f", 0.0023, -0.0018, 0.7466]], "relaxed_in": "r²SCAN+rVV10", "starting_structure": "a calculated one, made by putting other elements into a structure from the Materials Project or the Crystallography Open Database and relaxing it with the learned potential PET-OMat"}, "values": {"electron_mass_mₑ": 0.81, "electron_masses_by_direction_mₑ": {"along b": 0.52, "at 9° from c": 0.86, "at 9° from the normal to the bc plane": 1.6}, "electron_density_of_states_mass_mₑ": 0.85, "effective_density_of_conduction_states_at_300_K_per_cm3": 2e+19, "conduction_bottom_at": "zone-boundary point k = (0.5, 0, 0)", "distance_to_the_next_conduction_band_eV": 0.33, "hole_mass_mₑ": 0.91, "hole_masses_by_direction_mₑ": {"along b": 0.33, "at 11° from c": 5.8, "at 11° from the normal to the bc plane": 16}, "hole_density_of_states_mass_mₑ": 3.1, "effective_density_of_valence_states_at_300_K_per_cm3": 1.4e+20, "valence_top_at": "zone-boundary point k = (0.5, 0, 0)", "distance_to_the_next_valence_band_eV": 0.11}, "ground_state": {"method": "r²SCAN+rVV10", "program": "dft", "energy_above_hull_meV_per_atom": 0, "magnetic_order": "none"}, "run_times": {"this_property": ["r²SCAN+rVV10 single point with band energies, 6 runs (14 atoms, 24 k-points): from 16 s (bands at 163 k-points) to 46 s (bands at 320 k-points) on 16 vCPUs (Intel Xeon), summing to 3.1 min.", "BoltzTraP2, band interpolation and Boltzmann transport (14 atoms, 7 bands, 692 irreducible k-points): 15 s on 4 vCPUs (Intel Xeon).", "Together these used 50 vCPU-minutes."]}}